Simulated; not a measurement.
{"formula": "Na2Cu2MnS4", "space_group": "C2/m", "property": "Bader charges", "method": {"name": "r²SCAN, with Bader's analysis of the density", "program": "our DFT code", "known_error": "In our tests on over 100 crystals, our DFT code's and VASP's mean charges of an element differed by 0.01 e in the median, and by about 0.3 e at most, in perchlorates, where our DFT code's match a calculation with all the electrons."}, "notes": ["A Bader charge is not an oxidation state: in a salt it's usually smaller, and in an alloy it also counts how the atoms share the space.", "Our own script averages the atoms' charges, and gives any maximum of the density on a bond between two like atoms of a non-metal or metalloid to those atoms.", "Electrons between the atoms, as in an electride, count as an atom's unless the density has a maximum there.", "The remaining notes are on the crystal's structure and ground state.", "r²SCAN can give a metal moments that are too large, or that the real one lacks, and can choose the wrong order."], "caution": "The crystal's structure or ground state is in some doubt; see the notes after the results.", "values": {"mean_charges_e": {"Na": 0.87, "Cu": 0.53, "Mn": 1.33, "S": -1.03}, "mean_basin_volumes_Å3": {"Na": 9.4, "Cu": 12.0, "Mn": 10.6, "S": 26.8}}, "structure": {"cell": {"a": 14.225, "b": 3.542, "c": 6.842, "beta": 111.16}, "sites": [["Na", "4i", 0.133, 0, 0.5423], ["Cu", "4i", 0.3179, 0, 0.0143], ["Mn", "2a", 0, 0, 0], ["S", "4i", 0.2108, 0, 0.2087], ["S", "4i", 0.4857, 0, 0.2252]], "relaxed_in": "r²SCAN", "starting_structure": "a calculated one from the Alexandria database"}, "ground_state": {"method": "r²SCAN", "program": "our DFT code", "energy_above_hull_meV_per_atom": 43, "magnetic_order": "antiferromagnetic"}, "notes_on_the_results": {"notes": ["The remaining notes are on the crystal's structure and ground state.", "Against the structure on which the magnetic orders were first compared, the lowest one's relaxation strains the crystal by up to 1.0%."]}, "run_times": {"this_property": ["Our DFT code, r²SCAN single point with Bader charges (18 atoms, 384 k-points, spin-polarised): 2.0 min on 16 vCPUs (Intel Xeon)."]}}